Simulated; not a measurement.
{"formula": "K3Sb(NO3)3F3", "space_group": "Cmc2_1", "property": "large polarons", "method": {"name": "r²SCAN, by Fröhlich's model and Feynman's solution of it, from the band masses, the Born charges and the vibrations at Γ", "program": "dft", "known_error": "In our tests on six simple semiconductors and halides, the electrons' coupling lay within 20% of the value that follows from measurements in five (listed by Devreese, arXiv:cond-mat/0004497) and was half of it in CuCl (whose measured phonon we took from memory), and holes, edges of d or f bands and compounds of Pb, Bi or Po weren't tested."}, "notes": ["Spin–orbit coupling is left out. Where an edge is made of the levels of Sb, other than s levels, it can change that carrier's mass severalfold, and the other values change with the mass.", "Masses are in electron masses, at the polar phonons' energy from each band edge, and α is the Fröhlich coupling. The model leaves out short-range forces, which can trap a carrier whatever its α.", "Here k is in the reciprocal vectors of the cell that is given.", "The remaining notes are on the crystal's structure and ground state.", "The gap in r²SCAN is typically 20 to 30% too narrow, by our tests."], "caution": "Some of these results are doubtful; see the notes after them.", "values": {"electron_frohlich_coupling": null, "electron_polaron_binding_meV": null, "electron_polaron_mass_m_e": null, "hole_frohlich_coupling": null, "hole_polaron_binding_meV": null, "hole_polaron_mass_m_e": null, "mean_longitudinal_polar_phonon_meV": null}, "structure": {"cell": {"a": 11.363, "b": 13.875, "c": 7.232}, "sites": [["K", "4a", 0, 0.0998, 0], ["K", "8b", 0.2074, 0.323, 0.2771], ["Sb", "4a", 0, 0.3658, 0.8442], ["N", "4a", 0, 0.2008, 0.4794], ["N", "8b", 0.2375, 0.0533, 0.2589], ["O", "4a", 0, 0.2188, 0.3091], ["O", "8b", 0.0955, 0.1935, 0.5641], ["O", "8b", 0.1493, 0.0003, 0.2518], ["O", "8b", 0.18, 0.4686, 0.8707], ["O", "8b", 0.2465, 0.1258, 0.1593], ["F", "4a", 0, 0.4214, 0.0904], ["F", "8b", 0.1148, 0.2724, 0.9477]], "relaxed_in": "r²SCAN", "starting_structure": "a calculated one from the Materials Project"}, "ground_state": {"method": "r²SCAN", "program": "dft", "energy_above_hull_meV_per_atom": 52, "magnetic_order": "none"}, "notes_on_the_results": {"notes": ["A vibration at Γ is imaginary, at 45i cm⁻¹, so the crystal would distort. That vibration's kinetic energy is 82% O.", "ε∞ is 2.33. What follows is for the undistorted crystal, and leaves out any vibration that stays imaginary with the long wave's own field. By the others, 1/ε∞ − 1/ε₀, as a mean over directions, is 0.282. The longitudinal polar modes that screen most lie between 13 and 166 meV. One mean stands for them only roughly. Of all this, only ε∞ counts as a value.", "Electrons, at the zone-boundary point k = (0, 0, 0.5): the conductivity mass is 6.2, and α uses ⟨√m⟩² = 7.7, over 2 bands. Summed over the polar modes, α is 18.45, and with a mean phonon of 29 meV the length √(ħ/2mω) is 4.1 Å. The polaron is bound by 1130 meV, and its mass is 45000. With the band's anisotropy, the coupling is taken to add to the polaron's mass as α = 25.04 would in a round band. The bands' mixing, which is left out, would make the polaron heavier. By direction and band, the masses run from about 2.8 to 52 or more, so one mass stands for them only roughly. The polaron's binding and mass are unsure, since so strongly coupled a carrier may well trap itself and hop, which a large polaron's model doesn't describe. None of these numbers for the electrons counts as a value, since the crystal would distort.", "Holes, at the zone-boundary point k = (0, 1, 0.5): the conductivity mass is 50, and α uses ⟨√m⟩² = 58, over 2 bands. Summed over the polar modes, α is 49.63, and with a mean phonon of 30 meV the length √(ħ/2mω) is 1.5 Å. The polaron is bound by 7950 meV, and its mass is 9200000. With the band's anisotropy, the coupling is taken to add to the polaron's mass as α = 55.47 would in a round band. The bands' mixing, which is left out, would make the polaron heavier. By direction and band, the masses run from about 23 to 120 or more, so one mass stands for them only roughly. The polaron's binding and mass are unsure, since so strongly coupled a carrier may well trap itself and hop, which a large polaron's model doesn't describe. None of these numbers for the holes counts as a value, since the crystal would distort."]}, "run_times": {"this_property": ["r²SCAN DFPT Γ-point phonons, permittivity and Born charges with their ground state (38 atoms, 16 k-points, further k-points of its own for the field's response): 4.2 min on 4 vCPUs (AMD EPYC 9R45).", "r²SCAN single point with band energies, 2 runs (38 atoms, 16 k-points, bands at 56 k-points): 23 to 67 s each on 16 vCPUs.", "Together these used 41 vCPU-minutes."]}}